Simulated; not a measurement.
{"formula": "Ni2FeSi", "space_group": "P4/mmm", "property": "Bader charges", "method": {"name": "r²SCAN, with Bader's analysis of the density", "program": "our DFT code", "known_error": "In our tests on over 100 crystals, our DFT code's and VASP's mean charges of an element differed by 0.01 e in the median, and by about 0.3 e at most, in perchlorates, where our DFT code's match a calculation with all the electrons."}, "notes": ["A Bader charge is not an oxidation state: in a salt it's usually smaller, and in an alloy it also counts how the atoms share the space.", "Our own script averages the atoms' charges, and gives any maximum of the density on a bond between two like atoms of a non-metal or metalloid to those atoms.", "Electrons between the atoms, as in an electride, count as an atom's unless the density has a maximum there.", "The remaining notes are on the crystal's structure and ground state.", "r²SCAN puts the magnetic metals Cr, Fe and Co too low in energy beside many of their compounds, so one that has been made can seem unstable, most of all where that element is among its competing phases.", "r²SCAN can give a metal moments that are too large, or that the real one lacks, and can choose the wrong order."], "structure": {"cell": {"a": 3.504, "c": 3.529}, "sites": [["Ni", "2e", 0, 0.5, 0.5], ["Fe", "1a", 0, 0, 0], ["Si", "1c", 0.5, 0.5, 0]], "relaxed_in": "r²SCAN", "starting_structure": "a calculated one from the Alexandria database"}, "values": {"mean_charges_e": {"Ni": -0.27, "Fe": 0.35, "Si": 0.18}, "mean_basin_volumes_Å3": {"Ni": 10.8, "Fe": 10.0, "Si": 11.6}}, "ground_state": {"method": "r²SCAN", "program": "our DFT code", "energy_above_hull_meV_per_atom": 84, "magnetic_order": "antiferromagnetic"}, "run_times": {"this_property": ["Our DFT code, r²SCAN single point with Bader charges (8 atoms, 2,400 k-points, spin-polarised): 26 s on 16 vCPUs (AMD EPYC)."]}}